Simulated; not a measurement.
{"formula": "La2RuIr3As4", "space_group": "P-4m2", "property": "relaxed structure and formation energy", "method": {"name": "r²SCAN", "program": "dft", "known_error": "On compounds other than oxides and halides in our tests, it missed measured formation enthalpies by 0.06 eV per atom and volumes by 1.6% on average. Its competing phases and elements may have used any of our builds. Put on one zero, their energies agreed within 0.13 meV per atom in nine of ten, but about one magnetic run in fifty ended in another state."}, "notes": ["A learned potential took the relaxation's first steps, and DFT finished it. No distortion of lower symmetry was looked for, except any that an order of spins or orbitals brings, so the crystal may be unstable against one.", "The values with spin–orbit coupling rest on a further run, with no atom moved. All the others leave it out.", "The hull is built from a list of measured and predicted phases of these elements, in the same method. Most of those were relaxed by a learned potential and then loosely by DFT, which in a few left the potential's cell as it was.", "In our tests the cohesive energies of 22 transition metals missed by 0.4 eV per atom on average, and a compound carries its elements' errors in proportion.", "The states at the Fermi level are averaged over about 0.1 eV.", "A label such as Ir1 counts that element's sites, in the structure's order.", "Our list of phases has no other structure of this formula, so none was compared."], "values": {"formation_energy_eV_per_atom": -0.914, "energy_above_hull_meV_per_atom": 1, "cohesive_energy_eV_per_atom": 5.61, "band_gap_eV": 0.0, "states_at_fermi_level_per_eV_per_atom": 0.4, "unenhanced_sommerfeld_coefficient_mJ_per_K2_per_mol_of_atoms": 0.94, "density_g_per_cm3": 11.19, "volume_Å3_per_atom": 18.63, "magnetic_order": "none", "formation_energy_with_spin_orbit_eV_per_atom": -0.905, "band_gap_with_spin_orbit_eV": 0.0, "states_at_fermi_level_with_spin_orbit_per_eV_per_atom": 0.4, "dimensions_of_bonding": 3, "is_polar": false, "nearest_neighbours_Å": {"Ir–As": 2.46, "Ru–As": 2.53, "La–As": 3.24}, "neighbours": {"La": "8 As (4 at 3.24 and 4 at 3.31 Å), 7 Ir (4 at 3.31, 2 at 3.34 and 1 at 3.56 Å) and 2 Ru at 3.34 Å [1 more As at 3.85 Å]", "Ru": "4 As at 2.53 Å, 4 Ir at 3.07 Å and 4 La at 3.34 Å [RuAs₄ tetrahedron, angles 105 to 118°]", "Ir1": "4 As at 2.53 Å, 4 Ru at 3.07 Å and 4 La at 3.34 Å [IrAs₄ tetrahedron, angles 105 to 118°]", "Ir2": "5 As (4 at 2.46 and 1 at 2.49 Å) and 5 La (4 at 3.31 and 1 at 3.56 Å) [distorted IrAs₅ square pyramid]", "As1 and As2": "4 Ir at 2.46 Å and 4 La at 3.24 Å", "As3": "3 Ir (1 at 2.49 and 2 at 2.53 Å), 2 Ru at 2.53 Å and 4 La at 3.31 Å"}, "shortest_distances_of_other_pairs_Å": {"Ir–Ir": 3.84}, "lowest_mixture_of_other_formulas": [{"formula": "LaAs", "space_group": "Fm-3m", "share_of_atoms": 0.4, "formation_energy_eV_per_atom": -1.838, "structure_is_from": "the Materials Project"}, {"formula": "IrAs2", "space_group": "P2_1/c", "share_of_atoms": 0.3, "formation_energy_eV_per_atom": -0.555, "structure_is_from": "the Materials Project"}, {"formula": "RuIr5", "space_group": "Cmmm", "share_of_atoms": 0.15, "formation_energy_eV_per_atom": -0.038, "structure_is_from": "Alexandria"}, {"formula": "RuIr", "space_group": "Pmma", "share_of_atoms": 0.15, "formation_energy_eV_per_atom": -0.052, "structure_is_from": "our own calculations"}], "energy_above_that_mixture_meV_per_atom": 1}, "structure": {"cell": {"a": 4.34, "c": 9.893}, "sites": [["La", "2g", 0, 0.5, 0.2572], ["Ru", "1a", 0, 0, 0], ["Ir", "1b", 0.5, 0.5, 0], ["Ir", "2g", 0, 0.5, 0.6169], ["As", "1c", 0.5, 0.5, 0.5], ["As", "1d", 0, 0, 0.5], ["As", "2g", 0, 0.5, 0.8681]], "relaxed_in": "r²SCAN", "before_relaxation": {"source": "a calculated one from the Alexandria database", "space_group": "P-4m2", "cell": {"a": 4.348, "c": 10.009}, "sites": [["La", "2g", 0, 0.5, 0.2554], ["Ru", "1a", 0, 0, 0], ["Ir", "1b", 0.5, 0.5, 0], ["Ir", "2g", 0, 0.5, 0.6201], ["As", "1c", 0.5, 0.5, 0.5], ["As", "1d", 0, 0, 0.5], ["As", "2g", 0, 0.5, 0.868]]}}, "notes_on_the_results": {"notes": ["Through its 8 As, La shares faces with 4 La and 5 Ir, edges with 4 La, 2 Ru and 2 Ir, and corners with 4 La, 4 Ru and 8 Ir. Through its 4 As, Ru shares edges with 4 La and 4 Ir, and corners with 8 La, 4 Ru (Ru–As–Ru 118°) and 4 Ir. Through its 4 As, Ir1 shares edges with 4 La and 4 Ru, and corners with 8 La and 8 Ir (Ir–As–Ir 118 to 121°). Through its 5 As, Ir2 shares faces with 5 La, edges with 4 Ir, and corners with 4 La, 2 Ru and 6 Ir (Ir–As–Ir 121 to 124°).", "The formation energy is relative to double hcp La, hcp Ru, fcc Ir and black As (not its usual form).", "No lower state came from starting with parallel or opposed spins."]}, "run_times": {"relaxation_and_ground_state": ["The learned potential PET-MAD, first guess at the structure, which DFT may not use (10 atoms): 14 s on 4 vCPUs (Intel Xeon).", "r²SCAN single point, 9 runs (10 atoms): from 13 s (192 k-points, light settings) to 28 s (486 k-points) on 4 vCPUs (AMD EPYC), summing to 2.8 min.", "r²SCAN single point, 3 runs (20 atoms, spin-polarised, light settings): from 17 s (98 k-points) to 33 s (128 k-points) on 16 vCPUs (AMD EPYC), summing to 71 s.", "r²SCAN relaxation (10 atoms, 196 k-points, 7 steps): 34 s on 4 vCPUs (AMD EPYC).", "r²SCAN single point with band energies (10 atoms, 256 k-points, bands at 126 k-points): 15 s on 16 vCPUs (AMD EPYC).", "r²SCAN single point with density of states (10 atoms, 147 k-points, 1,176-point k-mesh for the density of states): 35 s on 4 vCPUs (AMD EPYC).", "r²SCAN+SOC single point with density of states (10 atoms, 147 k-points, 1,176-point k-mesh for the density of states): 48 s on 16 vCPUs (AMD EPYC).", "Together these used 52 vCPU-minutes."]}}